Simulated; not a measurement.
{"formula": "AuGaSn", "space_group": "F-43m", "property": "orbital make-up of the electronic states", "method": {"name": "r²SCAN, with Löwdin's projections of the states", "program": "our DFT code", "known_error": "In our tests on 61 crystals, our DFT code and VASP agreed within 0.05 eV on a centre and 1 point on a share nine times in ten, but another choice of orbitals often changes a share by 10 to 60% of itself, and typically moves a centre by 0.1 eV, or by 0.3 for an early metal's d and 0.7 for a metal's p."}, "notes": ["Our DFT code projects the states on free atoms' orbitals, made orthogonal by Löwdin's method, and our own script averages over energy, so counts and shares are approximate.", "A shell's centre is the mean energy of the middle 80% of its filled states, over all its element's atoms, and its marks are the means around their 10% and 90% points. Its count includes its share of the bonds, so a formally empty shell has one too.", "Energies are from the Fermi level, and states are counted down to −12 eV, or −17 for Ga 4s, Ga 4p, Sn 5s and Sn 5p. A shell may have gaps between its marks, so its centre is a mean and needn't be a level. Weight in a distant band can pull a mark far out, and the centre too.", "Densities of states are of both spins, and are converged to about 5%, except beside narrow peaks and in dips. Those at the Fermi level are averaged over about 0.1 eV, so beside a steep edge they take in its tail.", "The rest of the states lies in shells that aren't named, such as most elements' outer s, or in no orbital, as between the atoms. Most metals' empty p shells aren't projected on, so their neighbours' counts and shares take in part of that weight.", "These states are calculated without spin–orbit coupling, which would split Au 5d and Sn 5p.", "The remaining notes are on the crystal's structure and ground state.", "r²SCAN puts grey tin, the reference for Sn, about 0.1 eV per atom too far below white tin, the metal (against the real difference in Mehl et al., arXiv:2010.07168). So a metal's formation energy can be about 0.1 eV too high for each Sn atom, as our fit to measured intermetallics also finds, with a wide scatter. That changes its energy above the hull only where elemental Sn is a competing phase."], "values": {"filled_shells": {"Au 5d": {"electrons_per_atom": 9.5, "centre_eV": -5.66, "lower_mark_eV": -6.9, "upper_mark_eV": -4.2}, "Ga 4s": {"electrons_per_atom": 1.4, "centre_eV": -5.95, "lower_mark_eV": -9.5, "upper_mark_eV": -1.4}, "Ga 4p": {"electrons_per_atom": 2.0, "centre_eV": -4.05, "lower_mark_eV": -9.1, "upper_mark_eV": -0.7}, "Sn 5s": {"electrons_per_atom": 1.5, "centre_eV": -7.34, "lower_mark_eV": -10.2, "upper_mark_eV": -1.8}, "Sn 5p": {"electrons_per_atom": 2.5, "centre_eV": -3.86, "lower_mark_eV": -7.8, "upper_mark_eV": -0.7}}, "states_at_the_fermi_level_per_eV_per_atom": 0.3, "mean_states_per_eV_per_atom_in_ranges_from_the_fermi_level": {"−1.5 to 0 eV": 0.33, "−0.3 to 0 eV": 0.31, "0 to 0.3 eV": 0.3, "0 to 1.5 eV": 0.4}, "shares_at_the_fermi_level_percent": {"Sn 5p": 34, "Ga 4p": 26, "Ga 4s": 13, "Au 5d": 10, "Sn 5s": 9, "the rest": 7}, "states_at_the_fermi_level_per_eV_per_atom_of_its_element": {"Au 5d": 0.093, "Ga 4s": 0.12, "Ga 4p": 0.24, "Sn 5s": 0.08, "Sn 5p": 0.31}}, "structure": {"cell": {"a": 6.423}, "sites": [["Au", "4a", 0, 0, 0], ["Ga", "4c", 0.25, 0.25, 0.25], ["Sn", "4d", 0.75, 0.75, 0.75]], "relaxed_in": "r²SCAN", "starting_structure": "a calculated one from the Open Quantum Materials Database"}, "ground_state": {"method": "r²SCAN", "program": "our DFT code", "energy_above_hull_meV_per_atom": 51, "magnetic_order": "none"}, "notes_on_the_results": {"notes": ["Within 1.5 eV of the Fermi level the density of states, per eV and atom and averaged over about 0.1 eV, is highest (0.50) at +1.10 eV. Within 1.5 eV of the Fermi level it is lowest (0.30) at +0.05 eV."]}, "run_times": {"this_property": ["Our DFT code, r²SCAN single point with density of states (3 atoms, 10×10×10 k-mesh, 18×18×18 k-mesh for the density of states): 15 s on 4 vCPUs (AMD EPYC)."]}}